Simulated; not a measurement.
{"series": "Crystals in P-62m with 3 Os, 1+2 P and 3 X in the primitive cell: Hall coefficients", "what_changes": "the element X, and at times its site or the structure's type", "about": "These values are gathered from the members' own records, and the series may have further members that aren't given here. A pair of members is compared in the methods that have both. The methods disagree on it if two put it in opposite orders, each by more than any stated margin, and it's otherwise too close to tell if one is within that margin. Signs are counted likewise. A percentage is null where the mean size is within the margin. Agreement between methods doesn't show that they're right.", "quantities": [{"quantity": "the mean weak-field Hall coefficient at 295 K, for equal mean free paths, in 1e-10 m³/C", "methods_and_checks": ["Plane-wave PAW DFT, on perfect crystals at zero pressure, some of which may really be disordered, or stable only at another pressure or temperature. The main method is r²SCAN. Every method takes the main one's 0 K lattice. The transport is semiclassical, and the scattering isn't calculated: all states are assumed to have equal paths. The mean is a third of the Hall tensor's trace, and is negative for electrons. Our Hall coefficients missed their lab check, which was fixed beforehand for equal paths. In 15 nonmagnetic compounds at room temperature, two of them silicides and none an aluminide, the main method's differed from the measured ones by a median 59%, with one sign wrong, and 5 of 14 elements' signs were wrong too. For equal times the compounds' differed by 57%, with no sign wrong. With the phonons' own scattering they differed by 39%, with no sign wrong, in the 14 that gave a value. Most of the measurements are of films or were read off figures, and three doubtful ones were left out. Other studies of three of our worst misses, which we looked for only afterwards, differ from those used by up to tenfold and lie nearer to ours, so these figures may overstate our errors up to twofold."], "members": [{"member": "TiOsP (P-62m)", "note": "In HSE06 the program warned of a possible lower state, with a gap or unpaired spins, though true metals can get that warning too. None was searched for. For a field along at least one axis, the Hall coefficient's sign depends on the scattering. In r²SCAN its ρλ differs 3.4-fold between directions, so a polycrystal's Hall coefficient can lie far from this mean.", "r²SCAN": 3.84, "PBEsol": 3.48, "LAK": 4.35, "HSE06": 4.61, "r²SCAN with spin–orbit coupling": 2.6}, {"member": "HfOsP (P-62m)", "note": "In HSE06 the program warned of a possible lower state, with a gap or unpaired spins, though true metals can get that warning too. None was searched for. For a field along at least one axis, the Hall coefficient's sign depends on the scattering. In r²SCAN its ρλ differs 3.8-fold between directions, so a polycrystal's Hall coefficient can lie far from this mean.", "r²SCAN": 5.99, "PBEsol": 5.46, "LAK": 6.05, "HSE06": 6.23, "r²SCAN with spin–orbit coupling": 2.95}], "agreement": {"margin": 0.05, "all methods": {"on_each_member's_sign": {"agree": 2, "disagree": 0}, "on_each_pair's_order": {"agree": 1, "disagree": 0}}, "PBEsol against r²SCAN": {"on_each_member's_sign": {"agree": 2, "disagree": 0}, "on_each_pair's_order": {"agree": 1, "disagree": 0}, "mean_difference": -0.445, "mean_absolute_difference_as_percent_of_the_mean_size": 9.1, "mean_absolute_difference_in_changes_between_members_as_percent_of_their_mean_size": 7.9}, "LAK against r²SCAN": {"on_each_member's_sign": {"agree": 2, "disagree": 0}, "on_each_pair's_order": {"agree": 1, "disagree": 0}, "mean_difference": 0.285, "mean_absolute_difference_as_percent_of_the_mean_size": 5.8, "mean_absolute_difference_in_changes_between_members_as_percent_of_their_mean_size": 20.9}, "HSE06 against r²SCAN": {"on_each_member's_sign": {"agree": 2, "disagree": 0}, "on_each_pair's_order": {"agree": 1, "disagree": 0}, "mean_difference": 0.505, "mean_absolute_difference_as_percent_of_the_mean_size": 10.3, "mean_absolute_difference_in_changes_between_members_as_percent_of_their_mean_size": 24.7}, "r²SCAN with spin–orbit coupling against r²SCAN": {"on_each_member's_sign": {"agree": 2, "disagree": 0}, "on_each_pair's_order": {"agree": 1, "disagree": 0}, "mean_difference": -2.14, "mean_absolute_difference_as_percent_of_the_mean_size": 43.5, "mean_absolute_difference_in_changes_between_members_as_percent_of_their_mean_size": 83.7}}}, {"quantity": "the mean weak-field Hall coefficient at 295 K, for equal relaxation times, in 1e-10 m³/C", "methods_and_checks": ["Plane-wave PAW DFT, on perfect crystals at zero pressure, some of which may really be disordered, or stable only at another pressure or temperature. The main method is r²SCAN. Every method takes the main one's 0 K lattice. The transport is semiclassical, and the scattering isn't calculated: all states are assumed to have equal times. The mean is a third of the Hall tensor's trace, and is negative for electrons. Our Hall coefficients missed their lab check, which was fixed beforehand for equal paths. In 15 nonmagnetic compounds at room temperature, two of them silicides and none an aluminide, the main method's differed from the measured ones by a median 59%, with one sign wrong, and 5 of 14 elements' signs were wrong too. For equal times the compounds' differed by 57%, with no sign wrong. With the phonons' own scattering they differed by 39%, with no sign wrong, in the 14 that gave a value. Most of the measurements are of films or were read off figures, and three doubtful ones were left out. Other studies of three of our worst misses, which we looked for only afterwards, differ from those used by up to tenfold and lie nearer to ours, so these figures may overstate our errors up to twofold."], "members": [{"member": "TiOsP (P-62m)", "note": "In HSE06 the program warned of a possible lower state, with a gap or unpaired spins, though true metals can get that warning too. None was searched for. For a field along at least one axis, the Hall coefficient's sign depends on the scattering. In r²SCAN its ρλ differs 3.4-fold between directions, so a polycrystal's Hall coefficient can lie far from this mean.", "r²SCAN": 1.96, "PBEsol": 2.01, "LAK": 2.35, "HSE06": 6.14, "r²SCAN with spin–orbit coupling": 3.42}, {"member": "HfOsP (P-62m)", "note": "In HSE06 the program warned of a possible lower state, with a gap or unpaired spins, though true metals can get that warning too. None was searched for. For a field along at least one axis, the Hall coefficient's sign depends on the scattering. In r²SCAN its ρλ differs 3.8-fold between directions, so a polycrystal's Hall coefficient can lie far from this mean.", "r²SCAN": 4.76, "PBEsol": 4.69, "LAK": 4.8, "HSE06": 5.59, "r²SCAN with spin–orbit coupling": 3.93}], "agreement": {"margin": 0.05, "all methods": {"on_each_member's_sign": {"agree": 2, "disagree": 0}, "on_each_pair's_order": {"agree": 0, "disagree": 1}}, "PBEsol against r²SCAN": {"on_each_member's_sign": {"agree": 2, "disagree": 0}, "on_each_pair's_order": {"agree": 1, "disagree": 0}, "mean_difference": -0.01, "mean_absolute_difference_as_percent_of_the_mean_size": 1.8, "mean_absolute_difference_in_changes_between_members_as_percent_of_their_mean_size": 4.3}, "LAK against r²SCAN": {"on_each_member's_sign": {"agree": 2, "disagree": 0}, "on_each_pair's_order": {"agree": 1, "disagree": 0}, "mean_difference": 0.215, "mean_absolute_difference_as_percent_of_the_mean_size": 6.4, "mean_absolute_difference_in_changes_between_members_as_percent_of_their_mean_size": 12.5}, "HSE06 against r²SCAN": {"on_each_member's_sign": {"agree": 2, "disagree": 0}, "on_each_pair's_order": {"agree": 0, "disagree": 1}, "mean_difference": 2.5, "mean_absolute_difference_as_percent_of_the_mean_size": 74.6, "mean_absolute_difference_in_changes_between_members_as_percent_of_their_mean_size": 119.6}, "r²SCAN with spin–orbit coupling against r²SCAN": {"on_each_member's_sign": {"agree": 2, "disagree": 0}, "on_each_pair's_order": {"agree": 1, "disagree": 0}, "mean_difference": 0.315, "mean_absolute_difference_as_percent_of_the_mean_size": 34.1, "mean_absolute_difference_in_changes_between_members_as_percent_of_their_mean_size": 81.8}}}, {"quantity": "the transverse magnetoresistance at 295 K, in 10 T and for a path of 10 nm, in %", "methods_and_checks": ["Plane-wave PAW DFT, on perfect crystals at zero pressure, some of which may really be disordered, or stable only at another pressure or temperature. The main method is r²SCAN. Every method takes the main one's 0 K lattice. The transport is semiclassical, and the scattering isn't calculated: all states are assumed to have equal paths. It's a mean over three axes at right angles, and has no lab check."], "members": [{"member": "TiOsP (P-62m)", "note": "In HSE06 the program warned of a possible lower state, with a gap or unpaired spins, though true metals can get that warning too. None was searched for.", "r²SCAN": 2.2, "PBEsol": 2.2, "LAK": 2.3, "HSE06": 1.6, "r²SCAN with spin–orbit coupling": 2.0}, {"member": "HfOsP (P-62m)", "note": "In HSE06 the program warned of a possible lower state, with a gap or unpaired spins, though true metals can get that warning too. None was searched for.", "r²SCAN": 2.6, "PBEsol": 2.5, "LAK": 2.6, "HSE06": 2.4, "r²SCAN with spin–orbit coupling": 2.2}], "agreement": {"margin": 0.01, "all methods": {"on_each_member's_sign": {"agree": 2, "disagree": 0}, "on_each_pair's_order": {"agree": 1, "disagree": 0}}, "PBEsol against r²SCAN": {"on_each_member's_sign": {"agree": 2, "disagree": 0}, "on_each_pair's_order": {"agree": 1, "disagree": 0}, "mean_difference": -0.05, "mean_absolute_difference_as_percent_of_the_mean_size": 2.1, "mean_absolute_difference_in_changes_between_members_as_percent_of_their_mean_size": 25.0}, "LAK against r²SCAN": {"on_each_member's_sign": {"agree": 2, "disagree": 0}, "on_each_pair's_order": {"agree": 1, "disagree": 0}, "mean_difference": 0.05, "mean_absolute_difference_as_percent_of_the_mean_size": 2.1, "mean_absolute_difference_in_changes_between_members_as_percent_of_their_mean_size": 25.0}, "HSE06 against r²SCAN": {"on_each_member's_sign": {"agree": 2, "disagree": 0}, "on_each_pair's_order": {"agree": 1, "disagree": 0}, "mean_difference": -0.4, "mean_absolute_difference_as_percent_of_the_mean_size": 16.7, "mean_absolute_difference_in_changes_between_members_as_percent_of_their_mean_size": 100.0}, "r²SCAN with spin–orbit coupling against r²SCAN": {"on_each_member's_sign": {"agree": 2, "disagree": 0}, "on_each_pair's_order": {"agree": 1, "disagree": 0}, "mean_difference": -0.3, "mean_absolute_difference_as_percent_of_the_mean_size": 12.5, "mean_absolute_difference_in_changes_between_members_as_percent_of_their_mean_size": 50.0}}}]}